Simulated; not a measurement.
{"formula": "KNaMnO2", "space_group": "Cccm", "property": "band gap", "method": {"name": "HSE06, without phonons or spin–orbit coupling", "program": "dft", "known_error": "In our tests on 44 magnetic insulators of 3d metals, HSE06 missed the measured gap, mostly an edge of absorption, by 0.7 eV on average, and was usually too wide."}, "notes": ["Excitations within a partly filled d shell can absorb light far below this gap.", "Coordinates of k are in the reciprocal axes of the conventional cell.", "The remaining notes are on the crystal's structure and ground state.", "r²SCAN+U can choose the wrong magnetic order, or give one to a crystal that really has none."], "structure": {"cell": {"a": 9.294, "b": 9.605, "c": 6.939}, "sites": [["K", "4a", 0, 0, 0.25], ["K", "4e", 0.25, 0.25, 0], ["Na", "8g", 0.3512, 0, 0.25], ["Mn", "8l", 0.1076, 0.7323, 0], ["O", "8h", 0, 0.3019, 0.25], ["O", "8l", 0.2216, 0.9152, 0]], "relaxed_in": "r²SCAN+U (U = 1.7 eV on Mn)", "starting_structure": "a calculated one from the Materials Project"}, "values": {"band_gap_eV": 2.65, "gap_type": "indirect", "valence_top_at": "zone-boundary point k = (0, 1, 0)", "conduction_bottom_at": "Γ", "least_direct_gap_eV": 2.68, "least_direct_gap_at": "Γ", "sizes_of_the_largest_moments_within_atomic_spheres_μB": {"Mn": 3.93}}, "ground_state": {"method": "r²SCAN+U", "program": "dft", "energy_above_hull_meV_per_atom": 0, "band_gap_eV": 1.85, "magnetic_order": "antiferromagnetic"}, "run_times": {"this_property": ["HSE06 single point with band energies (20 atoms, 3×3×3 k-mesh, bands at 6 k-points, spin-polarised): 57 s on 16 vCPUs (AMD EPYC)."]}}